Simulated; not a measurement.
{"formula": "C26H32Cl2N4NiO2", "space_group": "P-1", "property": "effective masses", "method": {"name": "r²SCAN+rVV10 without spin–orbit coupling or phonons, as the bare bands' conductivity masses, averaged over each edge's carriers at 300 K", "program": "The DFT code and BoltzTraP2 26.3.1", "known_error": "We have no test on magnets or on crystals of molecules or on bands as narrow as its electrons', whose masses depend strongly on the functional, and whose real carriers often hop as small polarons."}, "notes": ["A carrier's mass is the harmonic mean over directions.", "The distance to the next band is the least at one k-point, among the states within 0.1 eV of the edge.", "A density-of-states mass is that of one band with both spins which would hold as many carriers.", "The moments are held in their order, which a real crystal may have lost at 300 K. Another order, even of nearly the same energy, can halve or double a heavy mass.", "Values are capped at 50 mₑ. A heavier mass is only rough, and the interpolation's noise can make it far too light.", "Coordinates of k are in the reciprocal axes of the conventional cell.", "The remaining notes are on the crystal's structure and ground state.", "Without a U, the gap in r²SCAN+rVV10 of a compound with moments on an open d shell can be several times too narrow.", "r²SCAN+rVV10 can choose the wrong magnetic order, or give one to a crystal that really has none."], "caution": "The crystal's structure or ground state is in some doubt; see the notes after the results.", "values": {"electron_mass_mₑ": 28, "electron_masses_by_direction_mₑ": {"at 26° from the normal to the bc plane": 14, "at 2° from [1−10]": 32, "normal to the ab plane": "over 50"}, "electron_density_of_states_mass_mₑ": 6.8, "effective_density_of_conduction_states_at_300_K_per_cm3": 4.4e+20, "conduction_bottom_at": "zone-boundary point k = (0.5, −0.5, 0)", "distance_to_the_next_conduction_band_of_its_spin_eV": 0.38, "distance_to_the_conduction_bottom_of_the_other_spin_eV": 0.85, "hole_mass_mₑ": 2.7, "hole_masses_by_direction_mₑ": {"at 6° from b": 0.97, "at 5° from a": 12, "normal to the ab plane": "over 50"}, "hole_density_of_states_mass_mₑ": 2.8, "effective_density_of_valence_states_at_300_K_per_cm3": 1.2e+20, "valence_top_at": "zone-boundary point k = (0, 0.5, −0.5)", "distance_to_the_next_valence_band_of_its_spin_eV": 0.37, "distance_to_the_valence_top_of_the_other_spin_eV": 0.39}, "structure": {"cell": {"a": 5.504, "b": 9.194, "c": 12.331, "alpha": 104.55, "beta": 92.25, "gamma": 100.9}, "sites": [["N", "2i", 0.1247, 0.7999, 0.009], ["N", "2i", 0.1769, 0.2783, 0.3188], ["H", "2i", -0.0072, 0.2356, 0.3183], ["H", "2i", 0.0651, 0.7926, 0.085], ["H", "2i", 0.0377, 0.1036, 0.4569], ["H", "2i", 0.0601, 0.8317, 0.3408], ["H", "2i", 0.0918, 0.6105, 0.4603], ["H", "2i", 0.2049, 0.3869, 0.3099], ["H", "2i", 0.2336, 0.4073, 0.7133], ["H", "2i", 0.2461, 0.1713, 0.191], ["H", "2i", 0.3142, 0.827, 0.0187], ["H", "2i", 0.3043, 0.074, 0.6144], ["H", "2i", 0.3212, 0.3787, 0.0115], ["H", "2i", 0.332, 0.8628, 0.2719], ["H", "2i", 0.3801, 0.6627, 0.8493], ["H", "2i", 0.3536, 0.5827, 0.6176], ["H", "2i", 0.4276, 0.0682, 0.1298], ["H", "2i", 0.469, 0.6325, 0.1492], ["Ni", "1a", 0, 0, 0], ["C", "2i", 0.0385, 0.6572, 0.9273], ["C", "2i", 0.1097, 0.4556, 0.7722], ["C", "2i", 0.1286, 0.6296, 0.2282], ["C", "2i", 0.1929, 0.5985, 0.8484], ["C", "2i", 0.2016, 0.4256, 0.073], ["C", "2i", 0.2202, 0.7831, 0.3121], ["C", "2i", 0.2298, 0.1647, 0.4745], ["C", "2i", 0.2834, 0.5669, 0.1502], ["C", "2i", 0.2828, 0.6743, 0.4782], ["C", "2i", 0.3238, 0.2625, 0.4093], ["C", "2i", 0.3786, 0.1491, 0.5629], ["C", "2i", 0.3768, 0.7698, 0.411], ["C", "2i", 0.4288, 0.6587, 0.5672], ["O", "2i", 0.2935, 0.1198, 0.1158], ["Cl", "2i", 0.2661, 0.0358, 0.85]], "relaxed_in": "r²SCAN+rVV10", "starting_structure": "a measured one from the Crystallography Open Database"}, "ground_state": {"method": "r²SCAN+rVV10", "program": "dft", "energy_above_hull_meV_per_atom": 122, "magnetic_order": "ferromagnetic", "kind_of_order_is_decided_in_this_method": false}, "notes_on_the_results": {"notes": ["Electrons, whose edge lies at the zone-boundary point k = (0.5, −0.5, 0): 13.8 mₑ at 26° from the normal to the bc plane, 31.7 at 2° from [1−10] and 370 normal to the ab plane, with a harmonic mean of 28.1. Their density-of-states mass, that of one band with both spins which would hold as many carriers as all their valleys do, is 6.78 mₑ. At the edge's own wavevector, the next band of its spin lies 0.38 eV higher. Among the states within 0.1 eV of the edge, that vertical distance is no smaller. The other spin's edge lies about 0.85 eV higher.", "Holes, whose edge lies at the zone-boundary point k = (0, 0.5, −0.5): 0.97 mₑ at 6° from b, 11.6 at 5° from a and 170 normal to the ab plane, with a harmonic mean of 2.67. Their density-of-states mass, that of one band with both spins which would hold as many carriers as all their valleys do, is 2.85 mₑ. At the edge's own wavevector, the next band of its spin lies 0.66 eV lower. Among the states within 0.1 eV of the edge, that vertical distance falls to about 0.37 eV. The other spin's edge lies about 0.39 eV lower.", "The remaining notes are on the crystal's structure and ground state.", "Its volume ends 7% smaller than in the measured structure from which it began. The calculation leaves out thermal and zero-point expansion.", "The magnetic order is undecided, since the lowest states are too close to rank with confidence.", "The gap depends on the order: in r²SCAN+rVV10 and on the same k-points, another state, with opposed spins and no net moment, has a gap that is 0.08 eV wider."]}, "run_times": {"this_property": ["r²SCAN+rVV10 single point with band energies, 5 runs (67 atoms, 96 k-points, spin-polarised): from 73 s (bands at 52 k-points) to 1.7 min (bands at 320 k-points) on 16 vCPUs (AMD EPYC), summing to 7.6 min.", "BoltzTraP2, band interpolation and Boltzmann transport (67 atoms, 7 bands, 573 irreducible k-points): 6 s on 4 vCPUs (AMD EPYC).", "Together these used 2.0 vCPU-hours."]}}